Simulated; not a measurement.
{"formula": "RbLiF2", "space_group": "C2/c", "property": "refractive index and optical absorption", "method": {"name": "r²SCAN by independent particles, moved to HSE06's gap, without excitons, local fields, phonons or spin–orbit coupling", "program": "dft", "known_error": "In our tests on 54 crystals with direct gaps over 1.2 eV, it missed the refractive index measured below the gap by 3% on average, while Abbe numbers were about a quarter too high, and absorption near the edge was often only half the measured."}, "notes": ["The onsets rest on HSE06's gap, which is too narrow in such halides, and leave out excitons, which lower a real edge and so take back part of that error. In our tests on five, that gap lay from 1.5 eV under the measured edge of absorption to 0.3 above it.", "The remaining notes are on the crystal's structure and ground state.", "The gap of a halide in r²SCAN is typically 25 to 35% too narrow, by our tests."], "values": {"refractive_index_at_long_wavelengths": 1.41, "electronic_permittivity": 1.99, "refractive_index_at_589_nm": 1.42, "birefringence_at_long_wavelengths": 0.006, "birefringence_at_589_nm": 0.006, "abbe_number": 100, "onset_of_direct_absorption_at_1_per_μm_eV": 8.65, "onset_above_band_gap_eV": 0.07, "onset_of_direct_absorption_at_10_per_μm_eV": 9.47, "direct_absorption_at_589_nm_per_μm": 0, "efficiency_of_an_ideal_solar_cell_0.5_μm_thick_by_direct_absorption_percent": 0.0}, "structure": {"cell": {"a": 5.784, "b": 11.101, "c": 7.797, "beta": 96.1}, "sites": [["Rb", "8f", 0.2322, 0.0909, 0.4319], ["Li", "8f", 0.2429, 0.1982, 0.8608], ["F", "4e", 0, 0.3139, 0.25], ["F", "4e", 0, 0.8862, 0.25], ["F", "8f", 0.2096, 0.3607, 0.9159]], "relaxed_in": "r²SCAN", "starting_structure": "a calculated one from the Materials Project"}, "ground_state": {"method": "r²SCAN", "program": "dft", "energy_above_hull_meV_per_atom": 4, "magnetic_order": "none"}, "notes_on_the_results": {"notes": ["Every transition is moved up by 1.27 eV, which makes the least direct gap 8.60 eV, as in HSE06. That is also its band gap, to within 0.02 eV.", "The transition across r²SCAN's least direct gap, at Γ, is allowed: its Kane energy 2|p|²/m is 1.21 eV, as a mean over polarisations. That is summed over the 2 transitions within about 0.03 eV of the lowest. Another strong transition lies only 0.07 eV higher, and isn't counted.", "Some polarisation reaches 1 per μm at 8.61 eV, and at 8.70 eV all of them do, a spread of 0.09 eV. The first polarisation lies at 23° from c and the last along b, 90° apart.", "Up to 16 eV, the mean ε₂, smoothed, has a peak of 1.7 at 12.5 eV."]}, "run_times": {"this_property": ["HSE06 single point with band energies (16 atoms, 24 k-points, bands at 5 k-points): 15 s on 16 vCPUs (AMD EPYC).", "r²SCAN single point with independent-particle optics, 2 runs (16 atoms, 75 k-points): 17 s (1 k-point for the optics, 39 empty bands) and 4.5 min (60 empty bands) on 4 vCPUs (AMD EPYC).", "Together these used 23 vCPU-minutes."]}}